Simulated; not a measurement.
{"formula": "Mg4MnSe5", "space_group": "Cm", "property": "electric field gradients and quadrupole couplings", "method": {"name": "r²SCAN+rVV10", "program": "dft", "known_error": "In our tests on 74 crystals, none a known magnet or with a U, 83 quadrupole couplings lay typically 10% from the measured ones, but small ones can be far off, and in four salts with nearly degenerate d orbitals Fe's Mössbauer splittings were mostly 1.6 to 3 times too large."}, "notes": ["The gradients are for atoms at rest. Vzz is the tensor's principal value of largest size. A coupling is the size of eQVzz/h, for the isotope's tabulated quadrupole moment Q (Stone, IAEA, INDC(NDS)-0833, 2021). A site's number counts its element's sites in the structure's order.", "The gradients are those of the magnetic state, whose order, uneven filling of the orbitals or slight distortion can give a site a gradient or an asymmetry that the structure's symmetry forbids. Where it makes a site's atoms differ, the largest is given. An NQR line leaves out the hyperfine field of that order, which would split it.", "The remaining notes are on the crystal's structure and ground state.", "Without a U, the gap in r²SCAN+rVV10 of a compound with moments on an open d shell can be several times too narrow.", "r²SCAN+rVV10 can choose the wrong magnetic order, or give one to a crystal that really has none."], "caution": "Some of these results are doubtful; see the notes after them.", "structure": {"cell": {"a": 13.866, "b": 4.176, "c": 10.239, "beta": 119.54}, "sites": [["Mg", "2a", 0, 0, 0], ["Mg", "2a", 0.2008, 0, 0.8012], ["Mg", "2a", 0.399, 0, 0.597], ["Mg", "2a", 0.598, 0, 0.3986], ["Mn", "2a", 0.7988, 0, 0.1988], ["Se", "2a", 0.2016, 0, 0.0529], ["Se", "2a", 0.4003, 0, 0.8486], ["Se", "2a", 0.6, 0, 0.6503], ["Se", "2a", 0.798, 0, 0.446], ["Se", "2a", 0.9969, 0, 0.2483]], "relaxed_in": "r²SCAN+rVV10", "starting_structure": "a guess, made by putting other elements into another crystal's structure, and relaxing or resizing it with learned potentials"}, "values": {"sites": {"Mg1": {"Vzz_1e21_V_per_m2": 0.068, "asymmetry": 0.16, "isotope": "25Mg", "quadrupole_coupling_size_MHz": 0.327, "highest_NQR_line_MHz": 0.098}, "Mg2": {"Vzz_1e21_V_per_m2": 0.055, "asymmetry": 0.87, "isotope": "25Mg", "quadrupole_coupling_size_MHz": 0.265, "highest_NQR_line_MHz": 0.071}, "Mg3": {"Vzz_1e21_V_per_m2": -0.069, "asymmetry": 0.58, "isotope": "25Mg", "quadrupole_coupling_size_MHz": 0.333, "highest_NQR_line_MHz": 0.095}, "Mg4": {"Vzz_1e21_V_per_m2": 0.053, "asymmetry": 0.5, "isotope": "25Mg", "quadrupole_coupling_size_MHz": 0.254, "highest_NQR_line_MHz": 0.073}, "Mn": {"Vzz_1e21_V_per_m2": 0.21, "asymmetry": 0.24, "Vzz_axis": "at 52° to its shortest bond (to Se)", "isotope": "55Mn", "quadrupole_coupling_size_MHz": 1.66, "highest_NQR_line_MHz": 0.494}, "Se1": {"Vzz_1e21_V_per_m2": 2.42, "asymmetry": 0.5}, "Se2": {"Vzz_1e21_V_per_m2": -0.191, "asymmetry": 0.95}, "Se3": {"Vzz_1e21_V_per_m2": 0.33, "asymmetry": 0.02}, "Se4": {"Vzz_1e21_V_per_m2": 1.67, "asymmetry": 0.23}, "Se5": {"Vzz_1e21_V_per_m2": 1.89, "asymmetry": 0.13}}}, "ground_state": {"method": "r²SCAN+rVV10", "program": "dft", "energy_above_hull_meV_per_atom": 29, "magnetic_order": "antiferromagnetic"}, "notes_on_the_results": {"notes": ["By Löwdin's projections, Mn's d orbitals hold 5.35 electrons, and dxy + dx²−y² − (dxz + dyz)/2 − dz² is 0.00, with z along the axis of Vzz. These counts move charge from anions to cations, so they compare only between sites with like neighbours, and to about 0.03 electron. A positive imbalance makes Vzz more positive, but uneven p orbitals, which aren't counted, often outweigh it.", "Where the asymmetry is near 1, Vzz's sign and axis say little."]}, "run_times": {"this_property": ["r²SCAN+rVV10 single point with electric field gradients (20 atoms, 80 k-points, spin-polarised): 75 s on 16 vCPUs (AMD EPYC).", "r²SCAN+rVV10 single point (20 atoms, 80 k-points, spin-polarised): 53 s on 16 vCPUs (AMD EPYC).", "Together these used 34 vCPU-minutes."]}}